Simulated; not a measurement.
{"formula": "Ag2BiSbSe4", "space_group": "Imma", "property": "point defect", "of": {"defect": "Se vacancy", "site": ["Se", "8h", 0, 0.0015, 0.246]}, "method": {"name": "r²SCAN supercell at one k-point, searched from several starting structures in PBEsol, corrected for its size, and set against HSE06's band edges", "program": "VASP 6.6.1, with our DFT code for the band edges and the permittivity, and pydefect 0.10.1 for the correction", "known_error": "Seven anion vacancies' levels were 0.6 eV from measured ones on average; formation energies were 0.5 eV off for Schottky and Frenkel pairs, nearly all in halides, and a like calculation of neutral oxygen vacancies was 0.8 eV off."}, "notes": ["The remaining notes are on the crystal's structure and ground state.", "r²SCAN puts Cu's and Ag's filled d levels too high, so such a compound's gap is typically 0.6 to 1.1 eV too narrow, and can close."], "caution": "Some of these results are doubtful; see the notes after them.", "structure": {"cell": {"a": 8.181, "b": 8.224, "c": 11.604}, "sites": [["Ag", "4a", 0, 0, 0], ["Ag", "4c", 0.25, 0.25, 0.25], ["Bi", "4b", 0, 0, 0.5], ["Sb", "4d", 0.25, 0.25, 0.75], ["Se", "8h", 0, 0.0015, 0.246], ["Se", "8i", 0.2419, 0.25, 0.0007]], "relaxed_in": "r²SCAN", "starting_structure": "a calculated one from the Alexandria database"}, "values": {"host_band_gap_eV": 0.66, "stable_charges": [2, 0], "further_charges_may_be_stable": true, "transition_levels": [{"charges": "+2/0", "above_valence_band_eV": 0.13, "below_conduction_band_eV": 0.53}], "formation_energy_with_fermi_level_at_valence_band_top_eV": {"+2": 0.65, "+1": 1.1, "0": 0.92}, "formation_energy_with_fermi_level_in_mid_gap_eV": 0.92, "growth_for_these_energies": {"favours_the_defect": "most", "chemical_potentials_from_elements_at_0_K_eV": {"Se": -0.42}, "in_equilibrium_with": ["the phases into which the crystal would decompose, in its place", "elemental Ag", "solid AgBiSe₂ from the Materials Project", "solid Bi₂Se₃ from the Materials Project"]}, "opposite_growth": {"chemical_potentials_from_elements_at_0_K_eV": {"Se": -0.04}, "in_equilibrium_with": ["the phases into which the crystal would decompose, in its place", "solid AgBiSe₂ from the Materials Project", "solid Bi₂Se₃ from the Materials Project", "solid AgSe₂ (structure by analogy)"], "adds_to_formation_energy_eV": 0.38}}, "ground_state": {"method": "r²SCAN", "program": "our DFT code", "energy_above_hull_meV_per_atom": 18, "magnetic_order": "none"}, "notes_on_the_results": {"notes": ["Charges from +2 to −2 were calculated, in a supercell of 64 atoms whose images lie 11.6 Å apart. There, at one mean-value k-point, away from Γ, VASP relaxed 15 defect structures with PBEsol, and then, with r²SCAN, the best at each charge that the defect held. A relaxation stops, often at its first step in the second functional, once it is predicted to gain under 4 meV more in the first or 8 meV in the second, and that gain is counted. One that runs out of steps may have up to 50 meV left. The size correction (after Kumagai and Oba) uses a static permittivity of 80 to over 200 by axis. Of two sites it is on the one that is lowest at a charge of +2, by 0.07 eV in PBEsol. Its other charges were started only there, and on another site its levels may differ.", "Aligned by the mean electrostatic potential, HSE06's valence-band top lies 0.22 eV below r²SCAN's, and its conduction-band bottom 0.07 eV above r²SCAN's, whose gap is 0.37 eV with the supercell's settings. These values leave out spin–orbit coupling, which narrows the ground state's gap by 0.08 eV. Unless it is said below, a deep level stays put while those edges move, so its depth changes by that edge's shift.", "The level (+2/0) takes more than one electron at once (negative U), and there the charge +1 lies 0.31 eV higher.", "At a charge of +2, its 3 nearest Ag (at first 2.85 to 2.89 Å away) move about 0.2 Å outwards, its 2 nearest Sb (at first 2.91 Å away) move about 0.05 Å inwards, and its nearest Bi (at first 2.95 Å away) moves about 0.1 Å inwards. At a charge of 0, one Ag atom nearby moves 2.5 Å, into the empty site, and then has 2 Ag at 2.89 to 2.93 Å, 1 Bi at 2.95 Å, 2 Sb at 2.97 to 3.34 Å and 1 Se at 2.98 Å. At a charge of −2, one Ag atom nearby moves 2.9 Å, into the empty site, and then has 1 Se at 2.68 Å, 2 Sb at 2.78 to 3.04 Å, 2 Ag at 2.82 to 2.86 Å and 1 Bi at 2.91 Å.", "These energies put the crystal 18 meV per atom above its competing phases of other formulas, which is within the functional's error, so it is taken as level with them, which narrows the chemical potentials' range or fixes them.", "The following capture's numbers are only for information, and aren't settled, since the energy of one of its two charges isn't. At a charge of −2 the defect can capture a hole from the valence-band top, which frees 0.42 eV. The atoms then move, by 9.9 amu^½ Å in mass-weighted distance, and give 0.36 eV to phonons, so the emission peaks at 0.06 eV. Of that relaxation, 0.06 eV is the correction for the cell's size, mostly for the ions' polarisation beyond it. The motion and its forces are only those within the cell. By the forces that set off that motion, the phonons' mean energy is 8 meV, and so the Huang–Rhys factor is 46. That makes the band 0.12 eV wide at half its height in the cold, and 0.32 eV at 300 K. The two states' parabolas cross 0.00 eV up, which is the classical barrier to capture without light. Any error in HSE06's gap passes into these energies. This capture is at the level (−1/−2), 0.42 eV above the valence-band top and 0.24 eV below the conduction-band bottom. That isn't among the levels above, since the state at a charge of −1 misses being stable by 0.13 eV where it comes nearest. In that state, with one unpaired electron and 41% of the atoms' spin on one Bi and two Sb, one Ag atom nearby moves 2.9 Å, into the empty site, and then has 2 Ag at 2.84 Å, 2 Sb at 2.86 to 3.05 Å, 1 Se at 2.92 Å and 1 Bi at 2.93 Å.", "That near the valence-band top, and at so high a charge, (+2/0) may not lie in the gap at all, given the error of the correction for the cell's size. Not every starting structure settled in the search for a distortion that traps an electron at a charge of +2, so a lower state at a charge of +1 may have been missed.", "The charge −1 misses being stable by 0.13 eV. But its electron is taken to move with the conduction-band bottom from r²SCAN to HSE06, which adds 0.07 eV, while those at −2 aren't, in much the same structure. So it may be stable, and its energy and levels aren't settled. Whether a charge more negative than 0 is stable isn't known, since that turns on an energy that this method can't give.", "These numbers aren't settled, and are only for information. With the Fermi level at the valence-band top, the formation energy came out at 1.59 eV at a charge of −1 and 2.01 eV at −2. Counted from the valence-band top, the runs put the level (0/−2) at 0.55 eV.", "The level (+2/0) lies inside r²SCAN's own valence band, and would leave the gap if it moved with that edge to HSE06's. At a charge of 0 and −2 it has in effect become Ag on Se's site beside a vacancy of Ag. No barrier to that change was calculated, so a plain vacancy may persist, with other levels. Only the nearest neighbours are listed, so longer bonds may be left out."]}, "run_times": {"this_property": ["Our DFT code, HSE06 single point with band energies (16 atoms, 48 k-points, bands at 9 k-points): 6.2 min on 16 vCPUs (Intel Xeon).", "Our DFT code, HSE06 single point (16 atoms, 48 k-points): 3.6 min on 16 vCPUs (Intel Xeon).", "Our DFT code, r²SCAN single point with band energies (16 atoms, 48 k-points, bands at 4 k-points): 32 s on 4 vCPUs (Intel Xeon).", "Our DFT code, r²SCAN DFPT Γ-point phonons, permittivity and Born charges with their ground state (16 atoms, 72 k-points, 7×7×7 k-mesh for the density and further k-points of its own for the field's response): 9.0 min on 16 vCPUs (Intel Xeon).", "Our DFT code, r²SCAN DFPT Γ-point phonons with their ground state (16 atoms, 6×6×6 k-mesh): 6.0 min on 16 vCPUs (Intel Xeon).", "pydefect, finite-size charge corrections, 18 runs: 2 to 4 s each on 4 vCPUs, summing to 49 s.", "Its runs, timed or not, include those on the perfect crystal, and any on an element, but not those behind its hull of competing phases."]}}